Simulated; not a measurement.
{"material": "amorphous SiO₂/largely crystalline HfO₂ with an oxide layer of 75% Ti and 25% Sn", "family": "dipole layers between amorphous silica and largely crystalline hafnia", "design": {"dopant": "Sn", "codopant": "Ti", "share": 75}, "added_cations_1e14_per_cm2": {"Sn": 1.81, "Ti": 5.44}, "method": "Learned potentials made this structure. NEP89 quenched the two films, and PET-MAD relaxed them, and then, with every mass set to 25 u, melted the middle of the stack at 5000 K, held it at 3200 K for 4.5 ps, cooled it to 1400 K in 9 ps and then to 100 K, and relaxed it. r²SCAN at 500 eV (PAW, Γ point, dipole correction) then relaxed it for up to 12 steps, towards 0.12 eV/Å. Atoms tagged 0 stayed where the potentials put them, and those tagged 2 moved as one body. The undoped stacks' and crystalline oxides' values were calculated beforehand in the DFT code, with the same PAW files. A threshold shift is the vacuum step of a blank, which is the same stack with a layer of HfO₂, less this stack's.", "check_against_measurements": "This method missed its check: for six elements, differences between mean shifts were 0.32 V off, where 0.25 was allowed and predicting no change gives 0.44. That supports a large change's direction, and not its size. The other quantities are unchecked. No measured shift was compared for Sn. Measured with Ti alone, in other stacks: about +0.25 V for 1 nm of its oxide (Maeng et al., Applied Physics Letters 96, 082905, 2010).", "limits": "There is no silicon channel, gate metal or fixed charge, and the layer was put at the interface by hand. The potentials have no explicit long-range electrostatics. PET-MAD's energies favour large dipoles more than r²SCAN's do, so it probably exaggerates differences between layers. The slab's free faces can set its gap. The melt's height is fixed by an assumed volume for each oxide, which the added thickness mostly repeats.", "note": "This is one small glass. Its step scatters from glass to glass by 0.6 to 1.2 V, depending on the layer, so only the mean of many is a prediction. A state's shares are as the DFT code divides it among the atoms, and another division would give other shares.", "zero_of_the_shifts": "The blank only adds HfO₂ to HfO₂, which should shift nothing, yet its vacuum step lies 0.26 ± 0.05 V from that of the stack with no layer, for an unknown cause. So the zero of these shifts is unsure by about that much, and those from the blank were mostly more negative than the measured ones. This layer's mean shift is negative from the blank and positive from the stack with no layer, so the calculation doesn't show which way it moves a threshold.", "threshold_shift_of_all_cells_V": {"mean": -0.15, "standard_error": 0.065, "cells": 123, "mean_from_the_stack_with_no_layer": 0.126}, "r2SCAN": {"vacuum_step_hafnia_less_silica_eV": -1.553, "slab_gap_eV": 3.364, "highest_filled_state_shares": {"O": 0.95, "Si": 0.03, "Hf": 0.0, "Sn": 0.0, "Ti": 0.02}, "lowest_empty_state_shares": {"O": 0.21, "Si": 0.0, "Hf": 0.02, "Sn": 0.03, "Ti": 0.73}, "threshold_shift_V": -0.032, "largest_force_left_eV_per_angstrom": 0.087, "dopants": {"Sn": {"effective_coordination_number": 5.52, "oxygen_bond_angstrom": 2.048, "share_of_its_oxygens_on_Si": 0.25, "share_of_its_oxygens_on_Hf": 0.5}, "Ti": {"effective_coordination_number": 4.35, "oxygen_bond_angstrom": 1.878, "share_of_its_oxygens_on_Si": 0.17, "share_of_its_oxygens_on_Hf": 0.52}}, "Si_O_Si_bridges": 45, "oxygens_on_one_Si": 6, "O_O_bonds": 0}, "structure_from_the_learned_potentials": {"cell_angstrom": [10.5, 10.5, 29.0], "elements": "O O Si O O O O Si O O O Si O O O Si O Si Si O O O O O O O Si O Si Si O O O Si O O Si O Si O Si O O O O Si O O Si O Si O O O O Si O O Si O O Si Si O O Si Si O Si Si O O O Hf O Hf O Hf Hf Hf Hf Hf O O O O O Hf O O O O O O O Hf O Hf O Hf O Hf O O Hf O Hf O Hf O O O Hf O O O O Hf O O O O O Hf O Hf Hf O O O Hf O Hf O O O O Hf O Hf O O O O O O O O Sn O O Ti O Sn O O Ti O O Ti O Ti Ti O O O O Ti", "tags": "011101100111100111110100110110010101000001100110000011000111101100001101111222121222221211121211222122211122121111222122121211211211111122222121111111111111111111111111", "positions_angstrom": [[8.967, 6.445, 8.303], [10.304, 9.603, 12.809], [1.45, 2.994, 11.895], [5.207, 6.653, 9.897], [9.405, 0.626, 8.189], [8.958, 5.872, 12.712], [9.219, 4.766, 10.402], [9.169, 3.607, 6.434], [5.308, 5.463, 5.475], [2.864, 3.242, 12.664], [8.024, 7.606, 14.354], [7.595, 6.352, 13.434], [4.161, 7.909, 11.87], [7.286, 8.563, 8.067], [1.901, 3.538, 7.716], [0.818, 10.43, 11.844], [8.915, 0.026, 10.729], [2.029, 4.318, 9.106], [9.865, 10.231, 9.457], [0.773, 10.491, 10.198], [4.008, 9.13, 7.556], [3.591, 4.747, 9.268], [6.119, 5.39, 7.908], [0.86, 5.498, 8.976], [3.095, 9.308, 9.817], [7.477, 9.625, 12.852], [3.455, 10.267, 8.551], [8.14, 3.398, 12.563], [3.446, 9.28, 11.399], [6.698, 5.622, 6.356], [3.082, 10.198, 5.394], [9.795, 8.69, 8.96], [2.336, 0.606, 7.727], [7.775, 9.207, 14.412], [7.866, 4.524, 6.009], [0.979, 1.491, 12.246], [9.377, 0.523, 6.562], [7.292, 7.122, 6.0], [1.704, 3.716, 6.113], [3.676, 7.601, 5.26], [1.979, 0.696, 6.132], [2.107, 9.517, 12.237], [8.816, 9.67, 18.08], [3.804, 6.419, 7.44], [4.608, 0.813, 9.074], [4.441, 3.58, 12.345], [6.498, 0.17, 10.651], [8.884, 2.026, 6.11], [8.414, 7.812, 8.977], [9.402, 3.874, 8.019], [4.685, 5.792, 8.631], [0.396, 0.261, 5.985], [1.682, 3.291, 10.308], [0.516, 0.094, 17.395], [2.661, 4.949, 5.55], [9.754, 5.168, 8.924], [0.123, 4.007, 5.752], [7.088, 5.164, 14.409], [7.637, 9.68, 11.236], [4.432, 5.147, 11.882], [6.433, 6.728, 12.36], [7.172, 8.71, 6.433], [9.255, 4.437, 12.005], [5.056, 2.546, 11.201], [8.358, 9.813, 6.064], [4.127, 9.036, 5.939], [3.829, 6.07, 5.857], [2.122, 2.226, 5.556], [5.06, 6.598, 11.521], [5.122, 0.998, 10.644], [5.762, 9.239, 5.767], [7.795, 8.188, 10.49], [3.947, 9.626, 20.048], [7.309, 3.186, 18.23], [1.289, 0.071, 15.022], [3.869, 9.374, 22.205], [0.367, 5.493, 23.685], [2.116, 1.538, 23.308], [3.981, 8.232, 18.392], [7.364, 4.13, 22.215], [5.62, 5.736, 19.651], [2.117, 6.79, 23.313], [9.107, 5.541, 21.734], [7.369, 7.938, 23.74], [9.104, 0.29, 21.722], [0.366, 7.936, 23.736], [3.457, 8.699, 16.383], [0.366, 4.127, 22.21], [6.508, 1.443, 14.842], [4.21, 6.195, 15.337], [7.308, 9.638, 20.09], [5.619, 8.26, 21.924], [0.64, 2.714, 16.384], [2.116, 5.54, 21.73], [0.482, 6.937, 19.462], [0.094, 8.536, 18.086], [7.364, 2.685, 23.738], [7.366, 9.376, 22.205], [9.113, 3.014, 21.922], [9.142, 5.853, 19.593], [9.116, 8.26, 21.921], [0.365, 9.375, 22.207], [7.361, 0.243, 23.68], [7.36, 1.685, 19.715], [7.294, 8.308, 18.493], [0.254, 9.674, 20.032], [9.112, 1.54, 23.308], [5.615, 3.014, 21.924], [2.095, 0.388, 19.608], [5.618, 5.542, 21.732], [9.068, 4.389, 18.159], [3.811, 4.347, 20.007], [0.142, 3.151, 18.397], [8.944, 7.194, 18.014], [3.868, 0.24, 23.678], [2.118, 3.011, 21.919], [0.367, 2.684, 23.731], [9.086, 0.514, 19.566], [5.614, 0.291, 21.72], [3.867, 7.935, 23.736], [2.039, 4.066, 18.077], [2.117, 8.261, 21.921], [5.686, 7.084, 18.07], [5.618, 6.789, 23.318], [6.574, 9.444, 15.477], [3.954, 2.976, 18.385], [5.614, 1.536, 23.308], [6.946, 3.567, 16.182], [2.68, 1.321, 17.836], [0.358, 0.243, 23.678], [5.619, 0.505, 19.614], [5.54, 4.334, 18.156], [2.173, 5.752, 19.53], [9.006, 1.854, 17.785], [0.37, 4.452, 20.036], [0.377, 1.697, 19.724], [7.363, 5.494, 23.696], [9.115, 6.791, 23.317], [3.863, 2.683, 23.738], [3.867, 4.127, 22.212], [2.114, 0.288, 21.725], [2.683, 6.672, 17.761], [3.866, 5.493, 23.687], [3.868, 6.892, 19.963], [4.236, 0.158, 11.704], [0.715, 8.175, 16.216], [1.546, 5.419, 15.604], [7.331, 4.391, 20.006], [5.371, 4.628, 15.45], [1.971, 7.753, 14.156], [5.641, 1.744, 17.805], [2.031, 3.88, 16.135], [3.934, 1.666, 19.923], [9.932, 0.989, 15.995], [7.364, 6.924, 19.975], [5.286, 3.479, 13.728], [0.646, 8.944, 14.386], [3.943, 0.571, 15.735], [9.037, 2.26, 14.802], [2.635, 7.062, 15.742], [9.165, 9.798, 15.097], [7.496, 2.955, 14.318], [5.668, 0.476, 16.095], [0.277, 3.987, 12.397], [2.164, 9.273, 18.364], [3.829, 3.487, 16.236], [5.636, 9.678, 18.025], [2.419, 10.321, 16.559]]}, "structure_after_r2SCAN": {"cell_angstrom": [10.5, 10.5, 29.0], "elements": "O O Si O O O O Si O O O Si O O O Si O Si Si O O O O O O O Si O Si Si O O O Si O O Si O Si O Si O O O O Si O O Si O Si O O O O Si O O Si O O Si Si O O Si Si O Si Si O O O Hf O Hf O Hf Hf Hf Hf Hf O O O O O Hf O O O O O O O Hf O Hf O Hf O Hf O O Hf O Hf O Hf O O O Hf O O O O Hf O O O O O Hf O Hf Hf O O O Hf O Hf O O O O Hf O Hf O O O O O O O O Sn O O Ti O Sn O O Ti O O Ti O Ti Ti O O O O Ti", "tags": "011101100111100111110100110110010101000001100110000011000111101100001101111222121222221211121211222122211122121111222122121211211211111122222121111111111111111111111111", "positions_angstrom": [[8.967, 6.445, 8.303], [10.278, 9.486, 12.542], [1.409, 2.991, 11.877], [5.184, 6.662, 9.894], [9.405, 0.626, 8.189], [8.93, 5.817, 12.681], [9.203, 4.765, 10.374], [9.169, 3.607, 6.434], [5.308, 5.463, 5.475], [2.803, 3.246, 12.709], [8.083, 7.596, 14.21], [7.569, 6.321, 13.378], [4.108, 7.87, 11.881], [7.286, 8.563, 8.067], [1.901, 3.538, 7.716], [0.829, 10.432, 11.739], [8.939, 0.046, 10.684], [2.031, 4.326, 9.098], [9.885, 10.223, 9.422], [0.814, 10.504, 10.106], [4.008, 9.13, 7.556], [3.594, 4.741, 9.255], [6.119, 5.39, 7.908], [0.86, 5.498, 8.976], [3.104, 9.31, 9.821], [7.392, 9.625, 12.756], [3.455, 10.267, 8.551], [8.013, 3.397, 12.369], [3.47, 9.268, 11.396], [6.698, 5.622, 6.356], [3.082, 10.198, 5.394], [9.802, 8.681, 8.949], [2.336, 0.606, 7.727], [7.757, 9.17, 14.273], [7.866, 4.524, 6.009], [0.938, 1.48, 12.188], [9.377, 0.523, 6.562], [7.292, 7.122, 6.0], [1.704, 3.716, 6.113], [3.676, 7.601, 5.26], [1.979, 0.696, 6.132], [2.137, 9.598, 12.222], [8.744, 9.632, 17.686], [3.804, 6.419, 7.44], [4.608, 0.813, 9.074], [4.384, 3.568, 12.305], [6.56, 0.265, 10.572], [8.884, 2.026, 6.11], [8.414, 7.812, 8.977], [9.402, 3.874, 8.019], [4.685, 5.792, 8.631], [0.396, 0.261, 5.985], [1.694, 3.306, 10.314], [0.465, 0.036, 17.054], [2.661, 4.949, 5.55], [9.754, 5.168, 8.924], [0.123, 4.007, 5.752], [7.057, 5.201, 14.412], [7.64, 9.718, 11.162], [4.359, 5.131, 11.853], [6.402, 6.691, 12.316], [7.172, 8.71, 6.433], [9.205, 4.405, 11.949], [4.959, 2.536, 11.155], [8.358, 9.813, 6.064], [4.127, 9.036, 5.939], [3.829, 6.07, 5.857], [2.122, 2.226, 5.556], [5.014, 6.573, 11.511], [5.137, 0.997, 10.62], [5.762, 9.239, 5.767], [7.79, 8.205, 10.473], [3.846, 9.564, 19.651], [7.277, 3.085, 17.887], [1.251, -0.026, 14.691], [3.773, 9.312, 21.785], [0.271, 5.43, 23.265], [2.02, 1.475, 22.888], [3.886, 8.171, 18.001], [7.268, 4.068, 21.795], [5.54, 5.701, 19.219], [2.021, 6.727, 22.893], [9.011, 5.478, 21.314], [7.273, 7.875, 23.32], [9.009, 0.227, 21.302], [0.271, 7.873, 23.316], [3.374, 8.61, 15.972], [0.27, 4.064, 21.79], [6.472, 1.21, 14.489], [4.157, 6.078, 15.041], [7.201, 9.552, 19.659], [5.524, 8.197, 21.504], [0.566, 2.653, 15.988], [2.02, 5.477, 21.31], [0.404, 6.882, 19.044], [0.01, 8.483, 17.686], [7.268, 2.622, 23.318], [7.27, 9.313, 21.785], [9.017, 2.951, 21.502], [9.074, 5.829, 19.168], [9.02, 8.197, 21.501], [0.27, 9.312, 21.787], [7.265, 0.18, 23.26], [7.288, 1.602, 19.344], [7.204, 8.278, 18.006], [0.17, 9.61, 19.626], [9.016, 1.477, 22.888], [5.519, 2.951, 21.504], [1.996, 0.331, 19.192], [5.522, 5.479, 21.312], [8.994, 4.335, 17.791], [3.773, 4.291, 19.568], [0.093, 3.108, 18.002], [8.868, 7.152, 17.588], [3.772, 0.178, 23.258], [2.022, 2.948, 21.499], [0.271, 2.621, 23.311], [9.02, 0.452, 19.171], [5.518, 0.228, 21.3], [3.771, 7.872, 23.316], [1.971, 3.995, 17.653], [2.021, 8.198, 21.501], [5.588, 7.045, 17.637], [5.522, 6.726, 22.898], [6.624, 9.306, 15.434], [3.851, 2.908, 17.985], [5.518, 1.473, 22.888], [6.953, 3.31, 15.878], [2.603, 1.277, 17.438], [0.262, 0.18, 23.258], [5.514, 0.445, 19.238], [5.47, 4.362, 17.604], [2.095, 5.676, 19.111], [8.957, 1.803, 17.425], [0.304, 4.407, 19.625], [0.31, 1.655, 19.333], [7.267, 5.431, 23.276], [9.019, 6.728, 22.897], [3.767, 2.62, 23.318], [3.771, 4.064, 21.792], [2.018, 0.225, 21.305], [2.604, 6.593, 17.369], [3.77, 5.43, 23.267], [3.787, 6.833, 19.561], [4.351, 0.084, 11.7], [0.655, 8.052, 15.85], [1.482, 5.319, 15.217], [7.172, 4.313, 19.595], [5.387, 4.579, 15.377], [1.885, 7.563, 13.766], [5.554, 1.7, 17.465], [1.99, 3.764, 15.654], [3.828, 1.61, 19.539], [9.916, 0.942, 15.638], [7.278, 6.864, 19.503], [5.31, 3.446, 13.622], [0.624, 8.788, 14.064], [3.917, 0.482, 15.377], [8.997, 2.132, 14.413], [2.591, 6.938, 15.368], [9.16, 9.768, 14.851], [7.393, 2.794, 14.062], [5.613, 0.391, 15.825], [0.207, 3.936, 12.388], [2.092, 9.204, 17.964], [3.772, 3.37, 15.876], [5.484, 9.648, 17.652], [2.377, 10.248, 16.171]]}, "run_times": ["melt and quench of 2 cells with the learned potential PET-MAD, 64 runs (168 atoms): 2,200 to 5,316 s each on 4 vCPUs (AMD EPYC, Intel Xeon).", "r²SCAN relaxation, 128 runs (168 atoms): 105 to 1,274 s each on 16 vCPUs (AMD EPYC, Intel Xeon).", "HSE06 single point, 4 runs (168 atoms): 670 to 1,073 s each on 16 vCPUs (AMD EPYC, Intel Xeon)."]}